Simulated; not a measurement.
{"material": "amorphous Nb₀.₈P₀.₂O₂.₅ on 4H-SiC", "family": "amorphous insulators on GaN and silicon carbide", "design": {"channel": "4H-SiC", "host": "Nb", "guest": "P", "share": 0.2, "nitrogen": 0}, "what": "one periodic stack of amorphous Nb₀.₈P₀.₂O₂.₅ and 4H-SiC(0001), with two interfaces", "formula": "Nb21C120H24O77P5Si120", "method": "Quenched from the melt with the learned potential PET-MAD, and partly relaxed in r²SCAN with the channel's inner planes held. The barriers use this stack's line-up, HSE06 edges for the channel, and dielectric-dependent PBE0 edges for the vibrating glass. The channel is two mirrored halves, whose backs are capped with hydrogen and face each other across a gap.", "check_against_measurements": {"summary": "Barriers for holes were compared with 18 photoemission values from three groups, mostly of simple oxides on GaN. A change of insulator within one group's values was 0.63 eV off, against 1.03 eV for predicting no change, but among the metal oxides alone it was hardly better than predicting no change. Barriers for electrons failed the same check (1.6 eV off, no better than no change), and oxynitrides, the interface's own dipole and the other properties are unchecked.", "properties": {"barrier for holes": {"bar": "missed, with an error in a change of 0.63 eV, where 0.5 was allowed and predicting no change gives 1.03", "least_change_taken_as_resolved": "0.65 eV"}}, "failed": {"barrier for electrons": "an error in a change of 1.63 eV, against a bar of 0.50 and 1.60 for predicting no change"}}, "known_limit": "Against 12 measured cases on GaN and SiC, ten of this method's conduction edges were within about 0.8 eV, as often high as low. MgO's was about 3 eV too low, and that of an oxide of Al and Ti 1.5 eV too high. So a change in the barrier for electrons between insulators was no better than predicting none.", "caveats": ["By our own rule, a cell is partly crystallised if its cations' strongest Bragg peak is over half a perfect crystal's. Glassy ones have 0.15 to 0.4 of it, and some lie between.", "The hybrid's gaps of these glasses can miss those of real films by about 2 eV either way. Silica's is 9.9 eV against a measured 8.9 (Afanas'ev and Stesmans, 2000), and MgO's barriers on GaN are 2.3 eV for holes and 0.1 for electrons, against a measured 1.2 and 2.8 (Supardan and colleagues, 2019)."], "quench_ps": 13.8, "partly_crystallised": false, "strongest_bragg_peak_of_the_cations": 0.232, "barriers_ev": {"electrons": -0.405, "holes": 2.636}, "r2scan_gap_at_one_k_point_ev": 0.7, "largest_force_left_ev_angstrom": 0.154, "structure_from_learned_potential": {"lattice_angstrom": [[9.228, 5.328, 0.0], [-9.228, 5.328, 0.0], [0.0, 0.0, 52.602]], "sites_fractional": [["Si", 0.0015, 0.5009, 0.5221], ["Si", 0.1653, 0.8355, 0.5215], ["Si", 0.9997, 0.0034, 0.5215], ["Si", 0.1683, 0.335, 0.5196], ["Si", 0.3345, 0.6692, 0.5209], ["Si", 0.3332, 0.173, 0.5203], ["Si", 0.4958, 0.4992, 0.5204], ["Si", 0.6699, 0.8412, 0.522], ["Si", 0.5022, 0.0058, 0.521], ["Si", 0.6659, 0.3386, 0.5214], ["Si", 0.8302, 0.6677, 0.5216], ["Si", 0.8311, 0.1701, 0.521], ["C", 0.1664, 0.6686, 0.5096], ["C", 0.3328, 0.0039, 0.5097], ["C", 0.1655, 0.1674, 0.5084], ["C", 0.3328, 0.5033, 0.5084], ["C", 0.5011, 0.8372, 0.5094], ["C", 0.4999, 0.3362, 0.5082], ["C", 0.6635, 0.6689, 0.51], ["C", 0.8347, 0.0044, 0.5087], ["C", 0.666, 0.1714, 0.5091], ["C", 0.8358, 0.5028, 0.5096], ["C", 0.9988, 0.8352, 0.51], ["C", 0.0008, 0.3355, 0.5095], ["Si", 0.1662, 0.6667, 0.4734], ["Si", 0.3332, 0.0007, 0.4734], ["Si", 0.166, 0.1663, 0.4728], ["Si", 0.3334, 0.5008, 0.4728], ["Si", 0.5005, 0.834, 0.4734], ["Si", 0.5002, 0.3338, 0.4728], ["Si", 0.6659, 0.6671, 0.4736], ["Si", 0.8336, 0.0007, 0.4732], ["Si", 0.6664, 0.1674, 0.4733], ["Si", 0.834, 0.5005, 0.4735], ["Si", 0.9997, 0.8335, 0.4736], ["Si", 1.0, 0.3337, 0.4733], ["C", 0.1667, 0.5, 0.4612], ["C", 0.3333, 0.8333, 0.4612], ["C", 0.1667, 1.0, 0.4612], ["C", 0.3333, 0.3333, 0.4612], ["C", 0.5, 0.6667, 0.4612], ["C", 0.5, 0.1667, 0.4612], ["C", 0.6667, 0.5, 0.4612], ["C", 0.8333, 0.8333, 0.4612], ["C", 0.6667, 1.0, 0.4612], ["C", 0.8333, 0.3333, 0.4612], ["C", 0.0, 0.6667, 0.4612], ["C", 0.0, 0.1667, 0.4612], ["Si", 0.1667, 0.5, 0.4252], ["Si", 0.3333, 0.8333, 0.4252], ["Si", 0.1667, 1.0, 0.4252], ["Si", 0.3333, 0.3333, 0.4252], ["Si", 0.5, 0.6667, 0.4252], ["Si", 0.5, 0.1667, 0.4252], ["Si", 0.6667, 0.5, 0.4252], ["Si", 0.8333, 0.8333, 0.4252], ["Si", 0.6667, 1.0, 0.4252], ["Si", 0.8333, 0.3333, 0.4252], ["Si", 0.0, 0.6667, 0.4252], ["Si", 0.0, 0.1667, 0.4252], ["C", 0.1667, 0.6667, 0.4133], ["C", 0.3333, 0.0, 0.4133], ["C", 0.1667, 0.1667, 0.4133], ["C", 0.3333, 0.5, 0.4133], ["C", 0.5, 0.8333, 0.4133], ["C", 0.5, 0.3333, 0.4133], ["C", 0.6667, 0.6667, 0.4133], ["C", 0.8333, 0.0, 0.4133], ["C", 0.6667, 0.1667, 0.4133], ["C", 0.8333, 0.5, 0.4133], ["C", 0.0, 0.8333, 0.4133], ["C", 0.0, 0.3333, 0.4133], ["Si", 0.1667, 0.6667, 0.3774], ["Si", 0.3333, 0.0, 0.3774], ["Si", 0.1667, 0.1667, 0.3774], ["Si", 0.3333, 0.5, 0.3774], ["Si", 0.5, 0.8333, 0.3774], ["Si", 0.5, 0.3333, 0.3774], ["Si", 0.6667, 0.6667, 0.3774], ["Si", 0.8333, 0.0, 0.3774], ["Si", 0.6667, 0.1667, 0.3774], ["Si", 0.8333, 0.5, 0.3774], ["Si", 0.0, 0.8333, 0.3774], ["Si", 0.0, 0.3333, 0.3774], ["C", 1.0, 0.5, 0.3655], ["C", 0.1667, 0.8333, 0.3655], ["C", 0.0, 0.0, 0.3655], ["C", 0.1667, 0.3333, 0.3655], ["C", 0.3333, 0.6667, 0.3655], ["C", 0.3333, 0.1667, 0.3655], ["C", 0.5, 0.5, 0.3655], ["C", 0.6667, 0.8333, 0.3655], ["C", 0.5, 1.0, 0.3655], ["C", 0.6667, 0.3333, 0.3655], ["C", 0.8333, 0.6667, 0.3655], ["C", 0.8333, 0.1667, 0.3655], ["Si", 1.0, 0.5, 0.3295], ["Si", 0.1667, 0.8333, 0.3295], ["Si", 0.0, 0.0, 0.3295], ["Si", 0.1667, 0.3333, 0.3295], ["Si", 0.3333, 0.6667, 0.3295], ["Si", 0.3333, 0.1667, 0.3295], ["Si", 0.5, 0.5, 0.3295], ["Si", 0.6667, 0.8333, 0.3295], ["Si", 0.5, 1.0, 0.3295], ["Si", 0.6667, 0.3333, 0.3295], ["Si", 0.8333, 0.6667, 0.3295], ["Si", 0.8333, 0.1667, 0.3295], ["C", 0.1667, 0.6667, 0.3175], ["C", 0.3333, 0.0, 0.3175], ["C", 0.1667, 0.1667, 0.3175], ["C", 0.3333, 0.5, 0.3175], ["C", 0.5, 0.8333, 0.3175], ["C", 0.5, 0.3333, 0.3175], ["C", 0.6667, 0.6667, 0.3175], ["C", 0.8333, 0.0, 0.3175], ["C", 0.6667, 0.1667, 0.3175], ["C", 0.8333, 0.5, 0.3175], ["C", 0.0, 0.8333, 0.3175], ["C", 0.0, 0.3333, 0.3175], ["H", 0.1667, 0.6667, 0.2972], ["H", 0.3333, 0.0, 0.2972], ["H", 0.1667, 0.1667, 0.2972], ["H", 0.3333, 0.5, 0.2972], ["H", 0.5, 0.8333, 0.2972], ["H", 0.5, 0.3333, 0.2972], ["H", 0.6667, 0.6667, 0.2972], ["H", 0.8333, 0.0, 0.2972], ["H", 0.6667, 0.1667, 0.2972], ["H", 0.8333, 0.5, 0.2972], ["H", 0.0, 0.8333, 0.2972], ["H", 0.0, 0.3333, 0.2972], ["Si", 0.0013, 0.5075, 0.0018], ["Si", 0.1701, 0.8357, 0.9997], ["Si", 0.9936, 0.9991, 0.9996], ["Si", 0.1728, 0.3337, 0.9991], ["Si", 0.3267, 0.6646, 0.9993], ["Si", 0.3307, 0.1638, 0.0006], ["Si", 0.4999, 0.5047, 0.0011], ["Si", 0.6699, 0.8355, 0.0003], ["Si", 0.5003, 0.0032, 0.9996], ["Si", 0.6679, 0.3345, 0.0006], ["Si", 0.8293, 0.6624, 0.0008], ["Si", 0.8401, 0.1807, 0.9978], ["C", 0.168, 0.6714, 0.0132], ["C", 0.3347, 0.0011, 0.0125], ["C", 0.1631, 0.1638, 0.0117], ["C", 0.3329, 0.5017, 0.0119], ["C", 0.4995, 0.8332, 0.0102], ["C", 0.4986, 0.3342, 0.0117], ["C", 0.667, 0.6697, 0.0129], ["C", 0.8326, 0.0067, 0.0112], ["C", 0.669, 0.1684, 0.0112], ["C", 0.8317, 0.4993, 0.0133], ["C", 0.9989, 0.8337, 0.0106], ["C", 0.0067, 0.3393, 0.0112], ["Si", 0.1672, 0.6677, 0.0483], ["Si", 0.3336, 0.0, 0.048], ["Si", 0.1656, 0.1659, 0.0477], ["Si", 0.3327, 0.5002, 0.0478], ["Si", 0.4997, 0.8331, 0.0472], ["Si", 0.4997, 0.3333, 0.0478], ["Si", 0.6666, 0.6672, 0.0483], ["Si", 0.8333, 0.0018, 0.0475], ["Si", 0.6674, 0.1669, 0.0475], ["Si", 0.8328, 0.4998, 0.0485], ["Si", 0.0001, 0.8335, 0.0474], ["Si", 0.0014, 0.3341, 0.0475], ["C", 0.1667, 0.5, 0.0597], ["C", 0.3333, 0.8333, 0.0597], ["C", 0.1667, 1.0, 0.0597], ["C", 0.3333, 0.3333, 0.0597], ["C", 0.5, 0.6667, 0.0597], ["C", 0.5, 0.1667, 0.0597], ["C", 0.6667, 0.5, 0.0597], ["C", 0.8333, 0.8333, 0.0597], ["C", 0.6667, 1.0, 0.0597], ["C", 0.8333, 0.3333, 0.0597], ["C", 0.0, 0.6667, 0.0597], ["C", 0.0, 0.1667, 0.0597], ["Si", 0.1667, 0.5, 0.0957], ["Si", 0.3333, 0.8333, 0.0957], ["Si", 0.1667, 1.0, 0.0957], ["Si", 0.3333, 0.3333, 0.0957], ["Si", 0.5, 0.6667, 0.0957], ["Si", 0.5, 0.1667, 0.0957], ["Si", 0.6667, 0.5, 0.0957], ["Si", 0.8333, 0.8333, 0.0957], ["Si", 0.6667, 1.0, 0.0957], ["Si", 0.8333, 0.3333, 0.0957], ["Si", 0.0, 0.6667, 0.0957], ["Si", 0.0, 0.1667, 0.0957], ["C", 0.1667, 0.6667, 0.1077], ["C", 0.3333, 0.0, 0.1077], ["C", 0.1667, 0.1667, 0.1077], ["C", 0.3333, 0.5, 0.1077], ["C", 0.5, 0.8333, 0.1077], ["C", 0.5, 0.3333, 0.1077], ["C", 0.6667, 0.6667, 0.1077], ["C", 0.8333, 0.0, 0.1077], ["C", 0.6667, 0.1667, 0.1077], ["C", 0.8333, 0.5, 0.1077], ["C", 0.0, 0.8333, 0.1077], ["C", 0.0, 0.3333, 0.1077], ["Si", 0.1667, 0.6667, 0.1436], ["Si", 0.3333, 0.0, 0.1436], ["Si", 0.1667, 0.1667, 0.1436], ["Si", 0.3333, 0.5, 0.1436], ["Si", 0.5, 0.8333, 0.1436], ["Si", 0.5, 0.3333, 0.1436], ["Si", 0.6667, 0.6667, 0.1436], ["Si", 0.8333, 0.0, 0.1436], ["Si", 0.6667, 0.1667, 0.1436], ["Si", 0.8333, 0.5, 0.1436], ["Si", 0.0, 0.8333, 0.1436], ["Si", 0.0, 0.3333, 0.1436], ["C", 1.0, 0.5, 0.1555], ["C", 0.1667, 0.8333, 0.1555], ["C", 0.0, 0.0, 0.1555], ["C", 0.1667, 0.3333, 0.1555], ["C", 0.3333, 0.6667, 0.1555], ["C", 0.3333, 0.1667, 0.1555], ["C", 0.5, 0.5, 0.1555], ["C", 0.6667, 0.8333, 0.1555], ["C", 0.5, 1.0, 0.1555], ["C", 0.6667, 0.3333, 0.1555], ["C", 0.8333, 0.6667, 0.1555], ["C", 0.8333, 0.1667, 0.1555], ["Si", 1.0, 0.5, 0.1915], ["Si", 0.1667, 0.8333, 0.1915], ["Si", 0.0, 0.0, 0.1915], ["Si", 0.1667, 0.3333, 0.1915], ["Si", 0.3333, 0.6667, 0.1915], ["Si", 0.3333, 0.1667, 0.1915], ["Si", 0.5, 0.5, 0.1915], ["Si", 0.6667, 0.8333, 0.1915], ["Si", 0.5, 1.0, 0.1915], ["Si", 0.6667, 0.3333, 0.1915], ["Si", 0.8333, 0.6667, 0.1915], ["Si", 0.8333, 0.1667, 0.1915], ["C", 0.1667, 0.6667, 0.2035], ["C", 0.3333, 0.0, 0.2035], ["C", 0.1667, 0.1667, 0.2035], ["C", 0.3333, 0.5, 0.2035], ["C", 0.5, 0.8333, 0.2035], ["C", 0.5, 0.3333, 0.2035], ["C", 0.6667, 0.6667, 0.2035], ["C", 0.8333, 0.0, 0.2035], ["C", 0.6667, 0.1667, 0.2035], ["C", 0.8333, 0.5, 0.2035], ["C", 0.0, 0.8333, 0.2035], ["C", 0.0, 0.3333, 0.2035], ["H", 0.1667, 0.6667, 0.2238], ["H", 0.3333, 0.0, 0.2238], ["H", 0.1667, 0.1667, 0.2238], ["H", 0.3333, 0.5, 0.2238], ["H", 0.5, 0.8333, 0.2238], ["H", 0.5, 0.3333, 0.2238], ["H", 0.6667, 0.6667, 0.2238], ["H", 0.8333, 0.0, 0.2238], ["H", 0.6667, 0.1667, 0.2238], ["H", 0.8333, 0.5, 0.2238], ["H", 0.0, 0.8333, 0.2238], ["H", 0.0, 0.3333, 0.2238], ["O", 0.7178, 0.2043, 0.8559], ["O", 0.187, 0.8374, 0.9688], ["P", 0.8238, 0.9177, 0.9499], ["O", 0.8415, 0.8206, 0.9316], ["Nb", 0.4858, 0.4991, 0.7302], ["Nb", 0.4158, 0.2152, 0.8958], ["O", 0.6928, 0.8344, 0.9687], ["Nb", 0.0902, 0.0096, 0.8587], ["O", 0.8482, 0.643, 0.6907], ["O", 0.7313, 0.9378, 0.7887], ["O", 0.9966, 0.3098, 0.729], ["Nb", 0.3407, 0.8395, 0.5691], ["O", 0.0397, 0.15, 0.7729], ["O", 0.0095, 0.8138, 0.8434], ["O", 0.6557, 0.6588, 0.8128], ["O", 0.8023, 0.9543, 0.6021], ["O", 0.2974, 0.3506, 0.7449], ["O", 0.9233, 0.1892, 0.8225], ["O", 0.7445, 0.2462, 0.7144], ["O", 0.8244, 0.1721, 0.5518], ["P", 0.3263, 0.334, 0.5642], ["O", 0.5077, 0.5155, 0.9699], ["O", 0.067, 0.5538, 0.6159], ["O", 0.3152, 0.3308, 0.5916], ["O", 0.59, 0.416, 0.7153], ["O", 0.3426, 0.8412, 0.6015], ["O", 0.0662, 0.7921, 0.635], ["O", 0.5862, 0.3419, 0.8789], ["O", 0.8119, 0.6591, 0.5521], ["Nb", 0.355, 0.9862, 0.9424], ["O", 0.6055, 0.6434, 0.7545], ["O", 0.0238, 0.1368, 0.8685], ["Nb", 0.7443, 0.5081, 0.5782], ["O", 0.9001, 0.1584, 0.6894], ["O", 0.7998, 0.6353, 0.9706], ["O", 0.7755, 0.5145, 0.8361], ["O", 0.9626, 0.9596, 0.6782], ["O", 0.2867, 0.0966, 0.8694], ["Nb", 0.9812, 0.4051, 0.5872], ["O", 0.6889, 0.8684, 0.5526], ["O", 0.0702, 0.4547, 0.9298], ["O", 0.4906, 0.0095, 0.9685], ["O", 0.9389, 0.0235, 0.7254], ["O", 0.9831, 0.2401, 0.5911], ["O", 0.4503, 0.5885, 0.7073], ["O", 0.3149, 0.1428, 0.9697], ["O", 0.1998, 0.3223, 0.9685], ["O", 0.7104, 0.5544, 0.9199], ["O", 0.8633, 0.2193, 0.9674], ["O", 0.6601, 0.3542, 0.5518], ["Nb", 0.9449, 0.0442, 0.8056], ["O", 0.4638, 0.4708, 0.5516], ["O", 0.4686, 0.3199, 0.9354], ["P", 0.9861, 0.6396, 0.6222], ["O", 0.1444, 0.1927, 0.7027], ["O", 0.4968, 0.0023, 0.5524], ["Nb", 0.9314, 0.2432, 0.9307], ["O", 0.8662, 0.5614, 0.6424], ["P", 0.894, 0.2834, 0.7052], ["Nb", 0.8962, 0.7145, 0.9054], ["O", 0.07, 0.1944, 0.9261], ["Nb", 0.0999, 0.2199, 0.7408], ["O", 0.3366, 0.6757, 0.5524], ["Nb", 0.8059, 0.7226, 0.841], ["Nb", 0.7773, 0.4107, 0.863], ["O", 0.3048, 0.8102, 0.9284], ["Nb", 0.7182, 0.7636, 0.783], ["O", 0.2944, 0.6474, 0.9689], ["O", 0.7457, 0.7396, 0.6471], ["Nb", 0.8509, 0.0255, 0.5725], ["O", 0.8664, 0.5401, 0.7391], ["O", 0.9474, 0.4269, 0.6916], ["O", 0.4776, 0.0988, 0.915], ["O", 0.8908, 0.5554, 0.8862], ["O", 0.8, 0.362, 0.5939], ["O", 0.8581, 0.2307, 0.8992], ["O", 0.1772, 0.8366, 0.5529], ["P", 0.9869, 0.0723, 0.6975], ["O", 0.0097, 0.4932, 0.5536], ["O", 0.9143, 0.8499, 0.7879], ["Nb", 0.8955, 0.7517, 0.6598], ["O", 0.0027, 0.5359, 0.9715], ["Nb", 0.255, 0.2356, 0.9404], ["O", 0.3094, 0.3056, 0.9041], ["O", 0.7515, 0.6959, 0.8737], ["Nb", 0.6411, 0.4797, 0.9509], ["O", 0.9293, 0.6535, 0.5961], ["O", 0.0194, 0.893, 0.8896], ["O", 0.997, 0.0081, 0.5528], ["O", 0.7942, 0.0215, 0.9354], ["O", 0.3291, 0.1991, 0.5515], ["O", 0.6742, 0.3432, 0.9694], ["Nb", 0.902, 0.221, 0.8582], ["O", 0.113, 0.0796, 0.8226], ["O", 0.9651, 0.9919, 0.9676], ["O", 0.0206, 0.6974, 0.9278], ["O", 0.1921, 0.3371, 0.5508], ["Nb", 0.1416, 0.6354, 0.9455], ["O", 0.6176, 0.5071, 0.5974], ["Nb", 0.7919, 0.472, 0.7103], ["O", 0.2307, 0.0582, 0.9268], ["O", 0.8401, 0.9168, 0.8356], ["O", 0.9761, 0.4133, 0.8579]]}, "structure_after_r2scan": {"lattice_angstrom": [[9.228, 5.328, 0.0], [-9.228, 5.328, 0.0], [0.0, 0.0, 52.602]], "sites_fractional": [["Si", 0.999, 0.4975, 0.5214], ["Si", 0.1643, 0.8334, 0.5213], ["Si", 0.9996, 0.0007, 0.5206], ["Si", 0.1664, 0.3336, 0.5194], ["Si", 0.333, 0.6671, 0.5207], ["Si", 0.332, 0.1714, 0.5203], ["Si", 0.4944, 0.4974, 0.5205], ["Si", 0.6686, 0.8391, 0.5221], ["Si", 0.5009, 0.0029, 0.5212], ["Si", 0.6654, 0.3358, 0.5209], ["Si", 0.8303, 0.6646, 0.5216], ["Si", 0.8357, 0.1697, 0.5212], ["C", 0.1652, 0.6667, 0.5095], ["C", 0.3323, 0.0029, 0.5099], ["C", 0.1651, 0.1666, 0.5083], ["C", 0.3318, 0.5015, 0.5084], ["C", 0.5004, 0.8352, 0.5094], ["C", 0.499, 0.3344, 0.5083], ["C", 0.6633, 0.6672, 0.5104], ["C", 0.8339, 0.0022, 0.5088], ["C", 0.6672, 0.1686, 0.5097], ["C", 0.8341, 0.5006, 0.5091], ["C", 0.9979, 0.8324, 0.5096], ["C", 0.001, 0.3343, 0.5087], ["Si", 0.1659, 0.6663, 0.4734], ["Si", 0.3331, 0.0007, 0.4735], ["Si", 0.166, 0.1663, 0.4728], ["Si", 0.3332, 0.5006, 0.4728], ["Si", 0.5004, 0.8337, 0.4735], ["Si", 0.4999, 0.3335, 0.4729], ["Si", 0.6657, 0.6666, 0.4738], ["Si", 0.8333, 0.0004, 0.4732], ["Si", 0.6667, 0.1668, 0.4735], ["Si", 0.8338, 0.5002, 0.4734], ["Si", 0.9995, 0.8327, 0.4735], ["Si", 0.0001, 0.3333, 0.473], ["C", 0.1667, 0.5, 0.4612], ["C", 0.3333, 0.8333, 0.4612], ["C", 0.1667, 1.0, 0.4612], ["C", 0.3333, 0.3333, 0.4612], ["C", 0.5, 0.6667, 0.4612], ["C", 0.5, 0.1667, 0.4612], ["C", 0.6667, 0.5, 0.4612], ["C", 0.8333, 0.8333, 0.4612], ["C", 0.6667, 1.0, 0.4612], ["C", 0.8333, 0.3333, 0.4612], ["C", 0.0, 0.6667, 0.4612], ["C", 0.0, 0.1667, 0.4612], ["Si", 0.1667, 0.5, 0.4252], ["Si", 0.3333, 0.8333, 0.4252], ["Si", 0.1667, 1.0, 0.4252], ["Si", 0.3333, 0.3333, 0.4252], ["Si", 0.5, 0.6667, 0.4252], ["Si", 0.5, 0.1667, 0.4252], ["Si", 0.6667, 0.5, 0.4252], ["Si", 0.8333, 0.8333, 0.4252], ["Si", 0.6667, 1.0, 0.4252], ["Si", 0.8333, 0.3333, 0.4252], ["Si", 0.0, 0.6667, 0.4252], ["Si", 0.0, 0.1667, 0.4252], ["C", 0.1667, 0.6667, 0.4133], ["C", 0.3333, 0.0, 0.4133], ["C", 0.1667, 0.1667, 0.4133], ["C", 0.3333, 0.5, 0.4133], ["C", 0.5, 0.8333, 0.4133], ["C", 0.5, 0.3333, 0.4133], ["C", 0.6667, 0.6667, 0.4133], ["C", 0.8333, 0.0, 0.4133], ["C", 0.6667, 0.1667, 0.4133], ["C", 0.8333, 0.5, 0.4133], ["C", 0.0, 0.8333, 0.4133], ["C", 0.0, 0.3333, 0.4133], ["Si", 0.1667, 0.6667, 0.3774], ["Si", 0.3333, 0.0, 0.3774], ["Si", 0.1667, 0.1667, 0.3774], ["Si", 0.3333, 0.5, 0.3774], ["Si", 0.5, 0.8333, 0.3774], ["Si", 0.5, 0.3333, 0.3774], ["Si", 0.6667, 0.6667, 0.3774], ["Si", 0.8333, 0.0, 0.3774], ["Si", 0.6667, 0.1667, 0.3774], ["Si", 0.8333, 0.5, 0.3774], ["Si", 0.0, 0.8333, 0.3774], ["Si", 0.0, 0.3333, 0.3774], ["C", 1.0, 0.5, 0.3655], ["C", 0.1667, 0.8333, 0.3655], ["C", 0.0, 0.0, 0.3655], ["C", 0.1667, 0.3333, 0.3655], ["C", 0.3333, 0.6667, 0.3655], ["C", 0.3333, 0.1667, 0.3655], ["C", 0.5, 0.5, 0.3655], ["C", 0.6667, 0.8333, 0.3655], ["C", 0.5, 1.0, 0.3655], ["C", 0.6667, 0.3333, 0.3655], ["C", 0.8333, 0.6667, 0.3655], ["C", 0.8333, 0.1667, 0.3655], ["Si", 1.0, 0.5, 0.3295], ["Si", 0.1667, 0.8333, 0.3295], ["Si", 0.0, 0.0, 0.3295], ["Si", 0.1667, 0.3333, 0.3295], ["Si", 0.3333, 0.6667, 0.3295], ["Si", 0.3333, 0.1667, 0.3295], ["Si", 0.5, 0.5, 0.3295], ["Si", 0.6667, 0.8333, 0.3295], ["Si", 0.5, 1.0, 0.3295], ["Si", 0.6667, 0.3333, 0.3295], ["Si", 0.8333, 0.6667, 0.3295], ["Si", 0.8333, 0.1667, 0.3295], ["C", 0.1667, 0.6667, 0.3175], ["C", 0.3333, 0.0, 0.3175], ["C", 0.1667, 0.1667, 0.3175], ["C", 0.3333, 0.5, 0.3175], ["C", 0.5, 0.8333, 0.3175], ["C", 0.5, 0.3333, 0.3175], ["C", 0.6667, 0.6667, 0.3175], ["C", 0.8333, 0.0, 0.3175], ["C", 0.6667, 0.1667, 0.3175], ["C", 0.8333, 0.5, 0.3175], ["C", 0.0, 0.8333, 0.3175], ["C", 0.0, 0.3333, 0.3175], ["H", 0.1667, 0.6667, 0.2972], ["H", 0.3333, 0.0, 0.2972], ["H", 0.1667, 0.1667, 0.2972], ["H", 0.3333, 0.5, 0.2972], ["H", 0.5, 0.8333, 0.2972], ["H", 0.5, 0.3333, 0.2972], ["H", 0.6667, 0.6667, 0.2972], ["H", 0.8333, 0.0, 0.2972], ["H", 0.6667, 0.1667, 0.2972], ["H", 0.8333, 0.5, 0.2972], ["H", 0.0, 0.8333, 0.2972], ["H", 0.0, 0.3333, 0.2972], ["Si", 0.0009, 0.5044, 0.0017], ["Si", 0.1697, 0.8329, 0.9996], ["Si", 0.9935, 0.9956, 0.9997], ["Si", 0.1725, 0.3311, 0.9992], ["Si", 0.3273, 0.662, 0.9995], ["Si", 0.3305, 0.1612, 0.0008], ["Si", 0.4998, 0.502, 0.0011], ["Si", 0.6695, 0.833, 0.0003], ["Si", 0.5003, 0.0006, 0.9997], ["Si", 0.6677, 0.332, 0.0007], ["Si", 0.8294, 0.66, 0.001], ["Si", 0.8398, 0.1765, 0.9981], ["C", 0.1678, 0.6687, 0.013], ["C", 0.3344, 0.9986, 0.0125], ["C", 0.1627, 0.1611, 0.0116], ["C", 0.333, 0.4993, 0.0119], ["C", 0.4996, 0.8311, 0.0101], ["C", 0.4985, 0.332, 0.0117], ["C", 0.6669, 0.6675, 0.0128], ["C", 0.8326, 0.0037, 0.0112], ["C", 0.6688, 0.166, 0.0112], ["C", 0.8319, 0.4971, 0.0133], ["C", 0.999, 0.8312, 0.0106], ["C", 0.0064, 0.3369, 0.0112], ["Si", 0.1671, 0.6673, 0.0482], ["Si", 0.3334, 0.9994, 0.048], ["Si", 0.1653, 0.1653, 0.0477], ["Si", 0.3328, 0.4998, 0.0478], ["Si", 0.4997, 0.8326, 0.0473], ["Si", 0.4996, 0.3329, 0.0478], ["Si", 0.6665, 0.6668, 0.0483], ["Si", 0.8332, 0.0012, 0.0476], ["Si", 0.6673, 0.1665, 0.0475], ["Si", 0.8329, 0.4994, 0.0485], ["Si", 0.0, 0.8329, 0.0475], ["Si", 0.0015, 0.3338, 0.0475], ["C", 0.1667, 0.5, 0.0597], ["C", 0.3333, 0.8333, 0.0597], ["C", 0.1667, 1.0, 0.0597], ["C", 0.3333, 0.3333, 0.0597], ["C", 0.5, 0.6667, 0.0597], ["C", 0.5, 0.1667, 0.0597], ["C", 0.6667, 0.5, 0.0597], ["C", 0.8333, 0.8333, 0.0597], ["C", 0.6667, 1.0, 0.0597], ["C", 0.8333, 0.3333, 0.0597], ["C", 0.0, 0.6667, 0.0597], ["C", 0.0, 0.1667, 0.0597], ["Si", 0.1667, 0.5, 0.0957], ["Si", 0.3333, 0.8333, 0.0957], ["Si", 0.1667, 1.0, 0.0957], ["Si", 0.3333, 0.3333, 0.0957], ["Si", 0.5, 0.6667, 0.0957], ["Si", 0.5, 0.1667, 0.0957], ["Si", 0.6667, 0.5, 0.0957], ["Si", 0.8333, 0.8333, 0.0957], ["Si", 0.6667, 1.0, 0.0957], ["Si", 0.8333, 0.3333, 0.0957], ["Si", 0.0, 0.6667, 0.0957], ["Si", 0.0, 0.1667, 0.0957], ["C", 0.1667, 0.6667, 0.1077], ["C", 0.3333, 0.0, 0.1077], ["C", 0.1667, 0.1667, 0.1077], ["C", 0.3333, 0.5, 0.1077], ["C", 0.5, 0.8333, 0.1077], ["C", 0.5, 0.3333, 0.1077], ["C", 0.6667, 0.6667, 0.1077], ["C", 0.8333, 0.0, 0.1077], ["C", 0.6667, 0.1667, 0.1077], ["C", 0.8333, 0.5, 0.1077], ["C", 0.0, 0.8333, 0.1077], ["C", 0.0, 0.3333, 0.1077], ["Si", 0.1667, 0.6667, 0.1436], ["Si", 0.3333, 0.0, 0.1436], ["Si", 0.1667, 0.1667, 0.1436], ["Si", 0.3333, 0.5, 0.1436], ["Si", 0.5, 0.8333, 0.1436], ["Si", 0.5, 0.3333, 0.1436], ["Si", 0.6667, 0.6667, 0.1436], ["Si", 0.8333, 0.0, 0.1436], ["Si", 0.6667, 0.1667, 0.1436], ["Si", 0.8333, 0.5, 0.1436], ["Si", 0.0, 0.8333, 0.1436], ["Si", 0.0, 0.3333, 0.1436], ["C", 1.0, 0.5, 0.1555], ["C", 0.1667, 0.8333, 0.1555], ["C", 0.0, 0.0, 0.1555], ["C", 0.1667, 0.3333, 0.1555], ["C", 0.3333, 0.6667, 0.1555], ["C", 0.3333, 0.1667, 0.1555], ["C", 0.5, 0.5, 0.1555], ["C", 0.6667, 0.8333, 0.1555], ["C", 0.5, 1.0, 0.1555], ["C", 0.6667, 0.3333, 0.1555], ["C", 0.8333, 0.6667, 0.1555], ["C", 0.8333, 0.1667, 0.1555], ["Si", 1.0, 0.5, 0.1915], ["Si", 0.1667, 0.8333, 0.1915], ["Si", 0.0, 0.0, 0.1915], ["Si", 0.1667, 0.3333, 0.1915], ["Si", 0.3333, 0.6667, 0.1915], ["Si", 0.3333, 0.1667, 0.1915], ["Si", 0.5, 0.5, 0.1915], ["Si", 0.6667, 0.8333, 0.1915], ["Si", 0.5, 1.0, 0.1915], ["Si", 0.6667, 0.3333, 0.1915], ["Si", 0.8333, 0.6667, 0.1915], ["Si", 0.8333, 0.1667, 0.1915], ["C", 0.1667, 0.6667, 0.2035], ["C", 0.3333, 0.0, 0.2035], ["C", 0.1667, 0.1667, 0.2035], ["C", 0.3333, 0.5, 0.2035], ["C", 0.5, 0.8333, 0.2035], ["C", 0.5, 0.3333, 0.2035], ["C", 0.6667, 0.6667, 0.2035], ["C", 0.8333, 0.0, 0.2035], ["C", 0.6667, 0.1667, 0.2035], ["C", 0.8333, 0.5, 0.2035], ["C", 0.0, 0.8333, 0.2035], ["C", 0.0, 0.3333, 0.2035], ["H", 0.1667, 0.6667, 0.2238], ["H", 0.3333, 0.0, 0.2238], ["H", 0.1667, 0.1667, 0.2238], ["H", 0.3333, 0.5, 0.2238], ["H", 0.5, 0.8333, 0.2238], ["H", 0.5, 0.3333, 0.2238], ["H", 0.6667, 0.6667, 0.2238], ["H", 0.8333, 0.0, 0.2238], ["H", 0.6667, 0.1667, 0.2238], ["H", 0.8333, 0.5, 0.2238], ["H", 0.0, 0.8333, 0.2238], ["H", 0.0, 0.3333, 0.2238], ["O", 0.7282, 0.1957, 0.8563], ["O", 0.1871, 0.8332, 0.9685], ["P", 0.8243, 0.9088, 0.9499], ["O", 0.8355, 0.8056, 0.932], ["Nb", 0.5295, 0.4324, 0.7339], ["Nb", 0.4158, 0.2069, 0.8968], ["O", 0.6923, 0.832, 0.9686], ["Nb", 0.0946, 0.9953, 0.8592], ["O", 0.8976, 0.5782, 0.6922], ["O", 0.7779, 0.9184, 0.7865], ["O", 0.0556, 0.2593, 0.7303], ["Nb", 0.335, 0.8331, 0.569], ["O", 0.0693, 0.1066, 0.7761], ["O", 0.0206, 0.7995, 0.845], ["O", 0.6429, 0.6463, 0.8162], ["O", 0.8399, 0.8718, 0.5988], ["O", 0.3433, 0.2814, 0.7487], ["O", 0.9343, 0.1822, 0.8235], ["O", 0.7997, 0.1857, 0.7169], ["O", 0.8537, 0.1792, 0.552], ["P", 0.322, 0.333, 0.5643], ["O", 0.506, 0.5091, 0.9698], ["O", 0.0726, 0.4983, 0.6087], ["O", 0.3079, 0.329, 0.5916], ["O", 0.6444, 0.3608, 0.7202], ["O", 0.3405, 0.8341, 0.6014], ["O", 0.0987, 0.7304, 0.635], ["O", 0.586, 0.3286, 0.8785], ["O", 0.818, 0.6527, 0.5523], ["Nb", 0.3555, 0.9787, 0.9427], ["O", 0.6376, 0.585, 0.7581], ["O", 0.0328, 0.1292, 0.8688], ["Nb", 0.7572, 0.4978, 0.5775], ["O", 0.9546, 0.0986, 0.692], ["O", 0.7997, 0.6317, 0.9706], ["O", 0.7844, 0.4955, 0.8349], ["O", 0.0166, 0.8987, 0.6822], ["O", 0.2891, 0.0802, 0.8709], ["Nb", 0.9555, 0.3375, 0.5811], ["O", 0.6862, 0.8638, 0.5529], ["O", 0.0778, 0.4472, 0.9303], ["O", 0.4919, 0.0052, 0.9685], ["O", 0.9887, 0.9662, 0.7287], ["O", 0.9405, 0.1693, 0.5948], ["O", 0.4851, 0.5103, 0.7102], ["O", 0.3156, 0.1387, 0.9697], ["O", 0.1999, 0.3194, 0.9684], ["O", 0.7076, 0.5411, 0.9195], ["O", 0.8647, 0.2108, 0.9675], ["O", 0.6598, 0.3472, 0.5513], ["Nb", 0.9495, 0.0365, 0.8083], ["O", 0.4574, 0.4686, 0.5516], ["O", 0.4702, 0.3153, 0.9351], ["P", 0.0055, 0.5846, 0.6201], ["O", 0.1964, 0.1328, 0.7064], ["O", 0.493, 0.9961, 0.5526], ["Nb", 0.9384, 0.2356, 0.9317], ["O", 0.8965, 0.5032, 0.6421], ["P", 0.9483, 0.2261, 0.7069], ["Nb", 0.8928, 0.6995, 0.9055], ["O", 0.0751, 0.1854, 0.9262], ["Nb", 0.1452, 0.1601, 0.744], ["O", 0.3338, 0.6722, 0.5521], ["Nb", 0.8177, 0.7018, 0.8392], ["Nb", 0.7765, 0.3967, 0.8635], ["O", 0.3059, 0.8035, 0.9283], ["Nb", 0.7294, 0.7214, 0.7853], ["O", 0.2958, 0.6429, 0.9689], ["O", 0.7952, 0.6941, 0.6509], ["Nb", 0.8554, 0.9855, 0.5748], ["O", 0.9312, 0.485, 0.7399], ["O", 0.9971, 0.3647, 0.6923], ["O", 0.4833, 0.0948, 0.9162], ["O", 0.8909, 0.5357, 0.8872], ["O", 0.7956, 0.3319, 0.5917], ["O", 0.867, 0.2226, 0.8996], ["O", 0.1733, 0.8328, 0.5527], ["P", 0.0404, 0.013, 0.7006], ["O", 0.9948, 0.4769, 0.5526], ["O", 0.901, 0.7535, 0.796], ["Nb", 0.943, 0.692, 0.6613], ["O", 0.0022, 0.5309, 0.9713], ["Nb", 0.2608, 0.2333, 0.9411], ["O", 0.3124, 0.3009, 0.9037], ["O", 0.76, 0.6738, 0.8719], ["Nb", 0.6429, 0.4774, 0.9515], ["O", 0.9363, 0.6216, 0.5981], ["O", 0.0085, 0.8799, 0.8903], ["O", 0.0004, 0.0011, 0.5517], ["O", 0.8013, 0.0148, 0.9346], ["O", 0.3249, 0.1987, 0.5516], ["O", 0.673, 0.3394, 0.9694], ["Nb", 0.914, 0.2169, 0.861], ["O", 0.1228, 0.0634, 0.8244], ["O", 0.9651, 0.9835, 0.9675], ["O", 0.0216, 0.6869, 0.9274], ["O", 0.1839, 0.3339, 0.5513], ["Nb", 0.1443, 0.6281, 0.9458], ["O", 0.6241, 0.4894, 0.596], ["Nb", 0.8442, 0.4127, 0.7121], ["O", 0.2353, 0.0553, 0.9266], ["O", 0.8544, 0.9041, 0.8364], ["O", 0.9893, 0.4065, 0.859]]}, "definitions": "The barrier for holes is the channel's valence edge less the insulator's, and that for electrons is the insulator's conduction edge less the channel's. By our own rule, the glass's valence edge passes over one filled level for every 20 anions, which in oxides usually puts it 0.2 to 0.7 eV under the highest, and with nitrogen can put it further. Its conduction edge passes over up to as many empty levels that are spread over fewer than ten atoms.", "run_times": ["r²SCAN and HSE06 on the channel's crystal (8 atoms): 8 s on 16 vCPUs (Intel Xeon).", "melt, quench and vibrations of the glass with PET-MAD, 6 runs (105 atoms): 912 to 1,042 s each on 4 vCPUs (Intel Xeon).", "r²SCAN relaxation of the glass in the DFT code, 6 runs (105 atoms): 412 to 742 s each on 16 vCPUs (AMD EPYC, Intel Xeon).", "levels of the glass in the DFT code, once with HSE06 and twice with dielectric-dependent PBE0, 6 runs (105 atoms): 262 to 660 s each on 16 vCPUs (AMD EPYC).", "melt and quench of the insulator on the channel with PET-MAD, 10 runs (271 atoms): 1,289 to 2,453 s each on 16 vCPUs (AMD EPYC).", "r²SCAN relaxation of the stack in the DFT code, 10 runs (367 atoms): 304 to 1,024 s each on 16 vCPUs (AMD EPYC, Intel Xeon)."]}